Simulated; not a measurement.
{"conductor": "Ni2Si (δ phase)", "space_group": "Pnma (62)", "shape": "a free-standing (100) film with both faces ending in Ni that, as cut, lies 0.63 Å above the next layer, of Ni", "atoms_in_the_bare_cut's_repeat": "Ni12Si6", "nominal_thickness_nm_at_r²SCAN's_lattice": 0.74, "series": ["The (100) films of Ni2Si (δ phase) with both faces ending in Ni that, as cut, lies 0.63 Å above the next layer, of Ni", "Conductors' bare films of about 0.7 nm in thickness"], "about": "The ballistic conductance counts the channels that are open along the current, with the atoms at rest. It's the most that this perfect periodic structure could pass, with ideal contacts, and isn't a resistivity: a real line conducts far less once it's longer than a mean free path, and roughness can scatter its surface's states most.", "method": "Plane-wave PAW DFT in VASP, in r²SCAN, PBEsol and RPBE, at 450 eV, with the datasets Si and Ni, about 15 Å of vacuum and no dipole correction. The structure is r²SCAN's, and in PBEsol and RPBE it's scaled evenly to that method's own bulk volume, without being relaxed again. The self-consistent run, which gives the work function, has a Gaussian smearing of 0.06 eV, and k-points that span 60 Å or more. In its fixed potential we took the bands and their slopes at 787 k-points in r²SCAN, on a mesh that is 3 times as fine near the Fermi level. Our own script then continued each level linearly across its cell of that mesh, found the chemical potential at 300 K, and averaged the number of open channels over the electrons' energies. The bulk's values are calculated likewise, along the same direction. The nominal thickness is that of a layer that holds the conductor's atoms at the bulk's mean volume for an atom. The excess energy is at 0 K, over as much of the bulk crystal as its atoms make. 1 fΩ m² is 10⁻¹⁵ Ω m², and one quantum is 77.5 µS.", "structure_found_by": "It's a flat cut through the crystal. It keeps r²SCAN's bulk lattice along its plane, in the shortest repeat. PBEsol relaxed all its atoms, both as cut and from a shaken start with no symmetry. The shaken one ended no lower, to within 7 meV, so r²SCAN then relaxed the other. Longer repeats and other packings weren't searched, so it needn't be the lowest form, and a real film might reconstruct or break up. r²SCAN's relaxation has 0.1 eV of smearing, and k-points that span 40 Å or more. With those it also tried a start with parallel moments and one with mixed signs. No moment of 0.1 μB stayed that lowers the cell by 3 meV, so the final runs start with no spin.", "tests": "Our sums gave free electrons' exact conductance within 1% in one, two and three dimensions, but they can miscount at a node or a small gap, usually upwards, unless the mesh there is very fine. Several metals' bulk conductances are within about 1% of those that a second code, our DFT code, gave by another method, and CoSi's and CuAl2's within 3%. A finer mesh moved most tested bulks' by at most about 1%. In seven films, of Cu, Ru, Mo, NiAl, MoP, CoSi and NbAs, a cutoff of 600 eV, 5 Å more vacuum, denser k-points or a finer mesh for the bands moved r²SCAN's conductance by at most 1.1%, its excess energy by 0.4% and its work function by 0.03 eV (0.7%). ", "lab_check": "The conductance hasn't been checked against measurements. The work functions missed our check, on 24 clean faces of ten elements, in films of 1.5 nm or more, against Derry, Kern and Worth's recommended values (as arXiv:1902.07811 quotes them). On average r²SCAN's were 0.28 eV (5.9%) off, PBEsol's 0.20 eV (4.2%) and RPBE's 0.41 eV (8.7%), mostly too low, where our mark was 5%. Their changes between faces were 38 to 43% off, against a mark of 35%, though about 89% had the right sign.", "results": {"r²SCAN": {"ballistic_conductance_along": {"[010]": {"in_quanta_of_2e2_over_h_per_nm_of_width": 7.33, "per_area_of_the_cross_section_per_fOhm_m2": 0.767, "the_bulk's_per_fOhm_m2": 0.651, "over_the_bulk's": 1.18, "quanta_with_the_chemical_potential_shifted_by_eV": {"-0.2": 8.19, "-0.1": 7.05, "+0.1": 6.07, "+0.2": 5.1}, "conductivity_over_the_bulk's_if_all_states_had_one_lifetime": 1.05}, "[001]": {"in_quanta_of_2e2_over_h_per_nm_of_width": 5.2, "per_area_of_the_cross_section_per_fOhm_m2": 0.545, "the_bulk's_per_fOhm_m2": 0.604, "over_the_bulk's": 0.902, "quanta_with_the_chemical_potential_shifted_by_eV": {"-0.2": 4.83, "-0.1": 5.13, "+0.1": 4.9, "+0.2": 4.89}, "conductivity_over_the_bulk's_if_all_states_had_one_lifetime": 0.596}}, "density_of_states_at_the_chemical_potential_per_eV_and_atom_of_the_conductor": 0.586, "the_bulk's_density_of_states": 0.499, "work_function_eV": 4.72, "excess_energy_eV_per_atom": 0.355, "excess_energy_per_nominal_surface_J_m2": 1.98}, "PBEsol": {"lengths_scaled_by": 0.9987, "ballistic_conductance_along": {"[010]": {"in_quanta_of_2e2_over_h_per_nm_of_width": 7.46, "per_area_of_the_cross_section_per_fOhm_m2": 0.781, "the_bulk's_per_fOhm_m2": 0.66, "over_the_bulk's": 1.18, "quanta_with_the_chemical_potential_shifted_by_eV": {"-0.2": 8.34, "-0.1": 7.24, "+0.1": 6.12, "+0.2": 5.3}, "conductivity_over_the_bulk's_if_all_states_had_one_lifetime": 1.06}, "[001]": {"in_quanta_of_2e2_over_h_per_nm_of_width": 5.29, "per_area_of_the_cross_section_per_fOhm_m2": 0.555, "the_bulk's_per_fOhm_m2": 0.612, "over_the_bulk's": 0.906, "quanta_with_the_chemical_potential_shifted_by_eV": {"-0.2": 5.05, "-0.1": 5.19, "+0.1": 4.97, "+0.2": 4.95}, "conductivity_over_the_bulk's_if_all_states_had_one_lifetime": 0.599}}, "density_of_states_at_the_chemical_potential_per_eV_and_atom_of_the_conductor": 0.62, "the_bulk's_density_of_states": 0.523, "work_function_eV": 4.76, "excess_energy_eV_per_atom": 0.383, "excess_energy_per_nominal_surface_J_m2": 2.13}, "RPBE": {"lengths_scaled_by": 1.0194, "ballistic_conductance_along": {"[010]": {"in_quanta_of_2e2_over_h_per_nm_of_width": 7.35, "per_area_of_the_cross_section_per_fOhm_m2": 0.755, "the_bulk's_per_fOhm_m2": 0.645, "over_the_bulk's": 1.17, "quanta_with_the_chemical_potential_shifted_by_eV": {"-0.2": 8.14, "-0.1": 7.26, "+0.1": 6.02, "+0.2": 5.34}, "conductivity_over_the_bulk's_if_all_states_had_one_lifetime": 1.05}, "[001]": {"in_quanta_of_2e2_over_h_per_nm_of_width": 5.02, "per_area_of_the_cross_section_per_fOhm_m2": 0.515, "the_bulk's_per_fOhm_m2": 0.589, "over_the_bulk's": 0.874, "quanta_with_the_chemical_potential_shifted_by_eV": {"-0.2": 4.87, "-0.1": 5.11, "+0.1": 4.8, "+0.2": 4.65}, "conductivity_over_the_bulk's_if_all_states_had_one_lifetime": 0.589}}, "density_of_states_at_the_chemical_potential_per_eV_and_atom_of_the_conductor": 0.648, "the_bulk's_density_of_states": 0.561, "work_function_eV": 4.52, "excess_energy_eV_per_atom": 0.294, "excess_energy_per_nominal_surface_J_m2": 1.57}}, "agreement_on_the_conductance_per_area": {"[010]": {"range_across_methods_as_percent_of_their_mean": 4, "it_is": "above the bulk's in every method"}, "[001]": {"range_across_methods_as_percent_of_their_mean": 7, "it_is": "below the bulk's in every method"}}, "inside_the_film": {"about": "In r²SCAN. The shares of the conductance along [010] weigh each state by its projections on the atoms' spheres, which favour d orbitals.", "layers": 18, "spacings_of_the_top_layers_in_the_bulk_and_here_A": [[0.633, 0.62], [0.194, 0.049], [0.394, -0.042]], "percent_of_the_conductance_by_layer_from_the_top": [["Ni", 8.1], ["Ni", 8.2], ["Si", 1.2], ["Si", 1.6], ["Ni", 6.6], ["Ni", 7.0], ["Ni", 10.8], ["Ni", 5.5], ["Si", 0.9], ["Si", 0.9], ["Ni", 5.5], ["Ni", 10.8], ["Ni", 7.0], ["Ni", 6.6], ["Si", 1.6], ["Si", 1.2], ["Ni", 8.2], ["Ni", 8.1]]}, "structure_in_r²SCAN": {"repeat_A": [[3.6987, 0.0, 0.0], [0.0, 7.0085, 0.0]], "currents'_directions": {"[010]": [1.0, 0.0, 0.0], "[001]": [0.0, 1.0, 0.0]}, "atoms_A": [["Ni", 2.774, 9.123, 7.718], ["Ni", 2.774, 6.606, 8.339], ["Si", 2.774, 11.3, 8.387], ["Si", 0.925, 7.886, 8.345], ["Ni", 0.925, 10.07, 9.065], ["Ni", 0.925, 5.485, 9.449], ["Ni", 2.774, 8.463, 10.05], ["Ni", 2.774, 10.911, 10.665], ["Si", 2.774, 6.188, 10.693], ["Si", 0.925, 9.692, 11.307], ["Ni", 0.925, 7.407, 11.335], ["Ni", 0.925, 11.967, 11.95], ["Ni", 2.774, 8.99, 12.551], ["Ni", 2.774, 6.565, 12.935], ["Si", 2.774, 11.39, 13.655], ["Si", 0.925, 7.796, 13.613], ["Ni", 0.925, 10.11, 13.661], ["Ni", 0.925, 5.619, 14.282]]}, "run_times": ["r²SCAN relaxation of a bulk crystal, in VASP, 2 runs (12 atoms): 238 to 908 s each on 16 vCPUs (AMD EPYC, Intel Xeon).", "r²SCAN bands of a bulk crystal, in VASP (12 atoms): 1,450 s on 32 vCPUs (AMD EPYC).", "PBEsol relaxation of a bulk crystal, in VASP, 2 runs (12 atoms): 142 to 375 s each on 16 vCPUs (AMD EPYC, Intel Xeon).", "PBEsol bands of a bulk crystal, in VASP (12 atoms): 444 s on 32 vCPUs (AMD EPYC).", "RPBE relaxation of a bulk crystal, in VASP, which ended unfinished (12 atoms): 739 s on 16 vCPUs (Intel Xeon).", "RPBE relaxation of a bulk crystal, in VASP (12 atoms): 558 s on 16 vCPUs (AMD EPYC).", "RPBE bands of a bulk crystal, in VASP (12 atoms): 867 s on 32 vCPUs (AMD EPYC).", "PBEsol relaxation of a film, in VASP, 2 runs (18 atoms): 560 to 1,354 s each on 16 vCPUs (Intel Xeon).", "r²SCAN relaxation of a film, in VASP (18 atoms): 974 s on 16 vCPUs (Intel Xeon).", "r²SCAN single point of a film, in VASP, 2 runs (18 atoms): 985 to 1,131 s each on 16 vCPUs (Intel Xeon).", "r²SCAN bands of a film, in VASP (18 atoms): 16,358 s on 16 vCPUs (Intel Xeon).", "r²SCAN single point of a bulk crystal, in VASP (12 atoms): 804 s on 16 vCPUs (Intel Xeon).", "PBEsol bands of a film, in VASP (18 atoms): 6,016 s on 16 vCPUs (AMD EPYC).", "PBEsol single point of a bulk crystal, in VASP (12 atoms): 462 s on 16 vCPUs (AMD EPYC).", "RPBE bands of a film, in VASP (18 atoms): 6,416 s on 16 vCPUs (Intel Xeon).", "RPBE single point of a bulk crystal, in VASP (12 atoms): 302 s on 16 vCPUs (Intel Xeon)."]}